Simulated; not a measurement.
{"formula": "LaCuSn3", "space_group": "Cmmm", "property": "orbital make-up of the electronic states", "method": {"name": "r²SCAN, with Löwdin's projections of the states", "program": "our DFT code", "known_error": "In our tests on 61 crystals, our DFT code and VASP agreed within 0.05 eV on a centre and 1 point on a share nine times in ten, but another choice of orbitals often changes a share by 10 to 60% of itself, and typically moves a centre by 0.1 eV, or by 0.3 for an early metal's d and 0.7 for a metal's p."}, "notes": ["Our DFT code projects the states on free atoms' orbitals, made orthogonal by Löwdin's method, and our own script averages over energy, so counts and shares are approximate.", "A shell's centre is the mean energy of the middle 80% of its filled states, over all its element's atoms, and its marks are the means around their 10% and 90% points. Its count includes its share of the bonds, so a formally empty shell has one too.", "Energies are from the Fermi level, and states are counted down to −12 eV, or −17 for La 5d, Sn 5s and Sn 5p. A shell may have gaps between its marks, so its centre is a mean and needn't be a level. Weight in a distant band can pull a mark far out, and the centre too.", "Densities of states are of both spins, and are converged to about 5%, except beside narrow peaks and in dips. Those at the Fermi level are averaged over about 0.1 eV, so beside a steep edge they take in its tail.", "The rest of the states lies in shells that aren't named, such as most elements' outer s, or in no orbital, as between the atoms. Most metals' empty p shells aren't projected on, so their neighbours' counts and shares take in part of that weight.", "The d shell of La is wide enough to take in part of the neighbours' states, so its weight in the filled states and at the Fermi level can be too high.", "The f shell of La is empty in the free atom, so its count is mixed in from other states, and its weight in the filled states and at the Fermi level depends much on the projection.", "These states are calculated without spin–orbit coupling, which would split Sn 5p.", "The remaining notes are on the crystal's structure and ground state.", "r²SCAN puts grey tin, the reference for Sn, about 0.1 eV per atom too far below white tin, the metal (against the real difference in Mehl et al., arXiv:2010.07168). So a metal's formation energy can be about 0.1 eV too high for each Sn atom, as our fit to measured intermetallics also finds, with a wide scatter. That changes its energy above the hull only where elemental Sn is a competing phase."], "values": {"filled_shells": {"La 5d": {"electrons_per_atom": 2.3, "centre_eV": -2.47, "lower_mark_eV": -7.3, "upper_mark_eV": -0.6}, "La 4f": {"electrons_per_atom": 0.2, "centre_eV": -1.6, "lower_mark_eV": -4.9, "upper_mark_eV": -0.1}, "Cu 3d": {"electrons_per_atom": 9.7, "centre_eV": -3.93, "lower_mark_eV": -4.5, "upper_mark_eV": -2.9}, "Sn 5s": {"electrons_per_atom": 1.4, "centre_eV": -7.88, "lower_mark_eV": -10.1, "upper_mark_eV": -3.5}, "Sn 5p": {"electrons_per_atom": 2.7, "centre_eV": -3.21, "lower_mark_eV": -7.2, "upper_mark_eV": -1.1}}, "states_at_the_fermi_level_per_eV_per_atom": 0.34, "mean_states_per_eV_per_atom_in_ranges_from_the_fermi_level": {"−1.5 to 0 eV": 0.34, "−0.3 to 0 eV": 0.26, "0 to 0.3 eV": 0.38, "0 to 1.5 eV": 0.72}, "shares_at_the_fermi_level_percent": {"Sn 5p": 43, "La 5d": 25, "Sn 5s": 13, "La 4f": 9, "Cu 3d": 5, "the rest": 6}, "states_at_the_fermi_level_per_eV_per_atom_of_its_element": {"La 5d": 0.42, "La 4f": 0.16, "Cu 3d": 0.081, "Sn 5s": 0.072, "Sn 5p": 0.25}}, "structure": {"cell": {"a": 4.622, "b": 23.797, "c": 4.614}, "sites": [["La", "4i", 0, 0.1675, 0], ["Cu", "4j", 0, 0.3891, 0.5], ["Sn", "4i", 0, 0.4406, 0], ["Sn", "4j", 0, 0.0596, 0.5], ["Sn", "4j", 0, 0.2839, 0.5]], "relaxed_in": "r²SCAN", "starting_structure": "a calculated one from the Alexandria database"}, "ground_state": {"method": "r²SCAN", "program": "our DFT code", "energy_above_hull_meV_per_atom": 14, "magnetic_order": "none"}, "notes_on_the_results": {"notes": ["Within 1.5 eV of the Fermi level the density of states, per eV and atom and averaged over about 0.1 eV, is highest (2.14) at the upper end of that range. Within 1.5 eV of the Fermi level it is lowest (0.22) at −0.35 eV."]}, "run_times": {"this_property": ["Our DFT code, r²SCAN single point with density of states (10 atoms, 8×8×8 k-mesh, 3,150-point k-mesh for the density of states): 74 s on 16 vCPUs (AMD EPYC)."]}}